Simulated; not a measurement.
{"formula": "Ba2LaZn2TaO8", "space_group": "P4/mmm", "property": "Bader charges", "method": {"name": "r²SCAN, with Bader's analysis of the density", "program": "our DFT code", "known_error": "In our tests on over 100 crystals, our DFT code's and VASP's mean charges of an element differed by 0.01 e in the median, and by about 0.3 e at most, in perchlorates, where our DFT code's match a calculation with all the electrons."}, "notes": ["A Bader charge is not an oxidation state: in a salt it's usually smaller, and in an alloy it also counts how the atoms share the space.", "Our own script averages the atoms' charges, and gives any maximum of the density on a bond between two like atoms of a non-metal or metalloid to those atoms.", "The values leave out spin–orbit coupling.", "The remaining notes are on the crystal's structure and ground state.", "The gap of an oxide of Zn, Cd, In or tetravalent Sn in r²SCAN is often half the real one."], "structure": {"cell": {"a": 4.037, "c": 11.829}, "sites": [["Ba", "2g", 0, 0, 0.3032], ["La", "1a", 0, 0, 0], ["Zn", "2h", 0.5, 0.5, 0.1579], ["Ta", "1d", 0.5, 0.5, 0.5], ["O", "2e", 0, 0.5, 0.5], ["O", "2h", 0.5, 0.5, 0.3351], ["O", "4i", 0, 0.5, 0.1316]], "relaxed_in": "r²SCAN", "starting_structure": "a calculated one from the Open Quantum Materials Database"}, "values": {"mean_charges_e": {"Ba": 1.58, "La": 2.13, "Zn": 1.27, "Ta": 3.0, "O": -1.35}, "mean_basin_volumes_Å3": {"Ba": 21.8, "La": 17.5, "Zn": 9.8, "Ta": 8.9, "O": 12.9}}, "ground_state": {"method": "r²SCAN", "program": "our DFT code", "energy_above_hull_meV_per_atom": 30, "magnetic_order": "none"}, "run_times": {"this_property": ["Our DFT code, r²SCAN single point with Bader charges (14 atoms, 196 k-points): 18 s on 4 vCPUs (AMD EPYC)."]}}